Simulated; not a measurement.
{"formula": "MnScInBr6", "space_group": "P312", "property": "Bader charges", "method": {"name": "r²SCAN+U+rVV10 (U = 1.7 eV on Mn), with Bader's analysis of the density", "program": "our DFT code", "known_error": "In our tests on over 100 crystals, our DFT code's and VASP's mean charges of an element differed by 0.01 e in the median, and by about 0.3 e at most, in perchlorates, where our DFT code's match a calculation with all the electrons."}, "notes": ["A Bader charge is not an oxidation state: in a salt it's usually smaller, and in an alloy it also counts how the atoms share the space.", "Our own script averages the atoms' charges, and gives any maximum of the density on a bond between two like atoms of a non-metal or metalloid to those atoms.", "The remaining notes are on the crystal's structure and ground state.", "In our tests on five chlorides and bromides, the gap in r²SCAN with a U was up to 1.5 eV too narrow.", "r²SCAN+U+rVV10 can choose the wrong magnetic order, or give one to a crystal that really has none."], "structure": {"cell": {"a": 6.907, "c": 6.94}, "sites": [["Mn", "1a", 0, 0, 0], ["Sc", "1c", "1/3", "2/3", 0], ["In", "1f", "2/3", "1/3", 0.5], ["Br", "6l", 0.0411, 0.3371, 0.2225]], "relaxed_in": "r²SCAN+U+rVV10 (U = 1.7 eV on Mn)", "starting_structure": "a calculated one from the Alexandria database"}, "values": {"mean_charges_e": {"Mn": 1.36, "Sc": 1.92, "In": 0.79, "Br": -0.68}, "mean_basin_volumes_Å3": {"Mn": 12.3, "Sc": 10.4, "In": 30.7, "Br": 38.1}}, "ground_state": {"method": "r²SCAN+U+rVV10", "program": "our DFT code", "energy_above_hull_meV_per_atom": 32, "magnetic_order": "antiferromagnetic"}, "run_times": {"this_property": ["Our DFT code, r²SCAN+U+rVV10 single point with Bader charges (18 atoms, 75 k-points, spin-polarised): 19 s on 16 vCPUs (AMD EPYC)."]}}